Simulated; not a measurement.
{"formula": "ZnMnP2O7", "space_group": "P2_1/c", "property": "magnetic ground state among collinear orders", "method": {"name": "r²SCAN+U (U = 1.7 eV on Mn)", "program": "dft", "known_error": "On oxides and halides with a U in our tests, it told rightly whether a magnet has a net moment or is an antiferromagnet in 158 of 184, missed measured ordered moments by 0.3 μB on average, and gave an order to 10 of 11 that really have none. Its competing phases and elements may have used any of our builds. Put on one zero, their energies agreed within 0.13 meV per atom in nine of ten, but about one magnetic run in fifty ended in another state."}, "notes": ["The moments are spins alone, and a site's is that within a sphere whose radius is about 0.4 of its atom's shortest bond.", "A label such as O7 counts that element's sites, in the structure's order.", "In our tests on oxides of divalent Mn or Ni, the gap in r²SCAN with a U was mostly too narrow, by up to 1.8 eV."], "caution": "Some of these results are doubtful; see the notes after them.", "values": {"magnetic_order": "antiferromagnetic", "kind_of_order_is_decided_in_this_method": true, "net_moment_μB_per_formula_unit": 0.0, "site_moments_μB": {"Mn": [4.24, -4.24], "O7": [0.03, -0.03]}, "list_of_orders": [{"order": "spins opposed in none of the Mn–Mn pairs at 3.34 Å, all at 4.93 Å and all at 5.49 Å", "energy_meV_per_magnetic_atom": -1.2}, {"order": "the ground state's order (spins opposed in none of the Mn–Mn pairs at 3.34 Å, none at 4.93 Å and all at 5.49 Å)", "energy_meV_per_magnetic_atom": -1.1}, {"order": "spins opposed in none of the Mn–Mn pairs at 3.34 Å, none at 4.93 Å and half at 5.49 Å", "energy_meV_per_magnetic_atom": -0.7}, {"order": "spins opposed in none of the Mn–Mn pairs at 3.34 Å, all at 4.93 Å and half at 5.49 Å", "energy_meV_per_magnetic_atom": -0.6}, {"order": "parallel spins", "energy_meV_per_magnetic_atom": 0}, {"order": "spins opposed in all of the Mn–Mn pairs at 3.34 Å, none at 4.93 Å and none at 5.49 Å", "energy_meV_per_magnetic_atom": 0.4}]}, "structure": {"cell": {"a": 7.05, "b": 8.489, "c": 9.085, "beta": 112.68}, "sites": [["Zn", "4e", 0.1975, 0.0603, 0.3154], ["Mn", "4e", 0.2637, 0.068, 0.8946], ["P", "4e", 0.0315, 0.7199, 0.9682], ["P", "4e", 0.4356, 0.7362, 0.2549], ["O", "4e", 0.0115, 0.0887, 0.6547], ["O", "4e", 0.0445, 0.6182, 0.3985], ["O", "4e", 0.1235, 0.2248, 0.4519], ["O", "4e", 0.2494, 0.6728, 0.0983], ["O", "4e", 0.3817, 0.24, 0.296], ["O", "4e", 0.3809, 0.6047, 0.7987], ["O", "4e", 0.466, 0.61, 0.3813]], "relaxed_in": "r²SCAN+U (U = 1.7 eV on Mn)", "starting_structure": "a calculated one from the Materials Project"}, "ground_state": {"method": "r²SCAN+U", "program": "dft", "energy_above_hull_meV_per_atom": 0}, "notes_on_the_results": {"notes": ["By their coarse meshes of k-points, the list's energies can be several meV off.", "Spins are parallel out to 4.93 Å, and opposed in all of the Mn–Mn pairs at 5.49 Å and in all at 5.59 Å. The spins form (001) layers 1.8 to 2.4 Å apart, two up and two down.", "This is the lowest state found from 13 collinear starts. The list's distances and energies, per Mn, are from rougher runs with fewer k-points, on the structure relaxed from parallel spins. With the full k-points, and relaxed only where that promised a gain, this state lies 1.1 meV per Mn below parallel spins. Relaxing this order promised next to no gain, so its structure is the one to which the parallel start relaxed. The order that is lowest in the list has no final run to set against this one, so the pattern of the opposed spins is in doubt. The list leaves out further states, from −0.1 up."]}}